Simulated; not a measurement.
{"formula": "RbSrUCl6", "space_group": "P-31c", "property": "band gap", "method": {"name": "HSE06, without phonons or spin–orbit coupling", "program": "dft", "known_error": "We have no test on such magnets, and in our tests on four magnetic dioxides of actinides HSE06 missed the measured gap by 0.3 eV on average."}, "notes": ["Spin–orbit coupling, which is left out, splits a partly filled f shell, and may change this gap markedly.", "The remaining notes are on the crystal's structure and ground state.", "The ground state's moments on uranium are the spins alone, without the orbital moments that spin–orbit coupling brings. The real moments on uranium, and their order, may be quite different, or they may vanish.", "r²SCAN+U can choose the wrong magnetic order, or give one to a crystal that really has none."], "caution": "The crystal's structure or ground state is in some doubt; see the notes after the results.", "structure": {"cell": {"a": 7.511, "c": 13.534}, "sites": [["Rb", "2b", 0, 0, 0], ["Sr", "2c", "1/3", "2/3", 0.25], ["U", "2d", "2/3", "1/3", 0.25], ["Cl", "12i", 0.0119, 0.3748, 0.6358]], "relaxed_in": "r²SCAN+U (U = 1 eV on uranium)", "starting_structure": "a calculated one from the Alexandria database"}, "values": {"band_gap_eV": 3.3, "gap_type": "direct", "valence_top_at": "Γ", "conduction_bottom_at": "Γ", "least_direct_gap_eV": 3.3, "band_gap_with_spin_orbit_eV": null, "sizes_of_the_largest_moments_within_atomic_spheres_μB": {"U": 2.72}}, "ground_state": {"method": "r²SCAN+U", "program": "dft", "energy_above_hull_meV_per_atom": 51, "band_gap_eV": 2.59, "band_gap_with_spin_orbit_eV": 2.36, "magnetic_order": "ferromagnetic", "kind_of_order_is_decided_in_this_method": false}, "notes_on_the_results": {"notes": ["Both edges belong to the majority spin.", "The valence bands are as high at M, to within 0.01 eV.", "HSE06 with spin–orbit coupling isn't set up here for magnets. The change that the coupling makes in r²SCAN+U would leave a gap of 3.07 eV, but what it does to this partly filled shell there needn't hold in HSE06.", "The remaining notes are on the crystal's structure and ground state.", "The magnetic order is undecided, since the lowest states are too close to rank with confidence. The spins lie 7.5 Å or more apart and hardly couple, so they would be paramagnetic at all but the lowest temperatures."]}, "run_times": {"this_property": ["HSE06 single point with band energies (18 atoms, 12 k-points, bands at 3 k-points, spin-polarised): 4.5 min on 16 vCPUs (Intel Xeon).", "HSE06 single point with band energies (18 atoms, 12 k-points, bands at 3 k-points, spin-polarised): 3.0 min on 32 vCPUs (Intel Xeon).", "PBEsol+U single point, 7 runs (18 atoms, 2×2×2 k-mesh, spin-polarised): 35 s to 6.5 min each on 4 vCPUs (Intel Xeon), summing to 28 min.", "PBEsol+U search for the lowest filling of the orbitals (18 atoms, 2×2×2 k-mesh, spin-polarised, light settings): 9.9 min on 4 vCPUs (Intel Xeon).", "Together these used 5.3 vCPU-hours."]}}